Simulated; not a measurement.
{"formula": "NbSe2ICl", "space_group": "P-1", "property": "Bader charges", "method": {"name": "r²SCAN+rVV10, with Bader's analysis of the density", "program": "our DFT code", "known_error": "In our tests on over 100 crystals, our DFT code's and VASP's mean charges of an element differed by 0.01 e in the median, and by about 0.3 e at most, in perchlorates, where our DFT code's match a calculation with all the electrons."}, "notes": ["A Bader charge is not an oxidation state: in a salt it's usually smaller, and in an alloy it also counts how the atoms share the space.", "Our own script averages the atoms' charges, and gives any maximum of the density on a bond between two like atoms of a non-metal or metalloid to those atoms.", "The values leave out spin–orbit coupling.", "The remaining notes are on the crystal's structure and ground state.", "The gap in r²SCAN+rVV10 is typically 20 to 30% too narrow, by our tests."], "values": {"mean_charges_e": {"Nb": 1.62, "Se": -0.27, "I": -0.43, "Cl": -0.65}, "mean_basin_volumes_Å3": {"Nb": 13.3, "Se": 26.8, "I": 40.4, "Cl": 26.5}}, "structure": {"cell": {"a": 6.619, "b": 6.78, "c": 7.32, "alpha": 72.36, "beta": 68.05, "gamma": 62.85}, "sites": [["Nb", "2i", 0.2499, 0.1119, 0], ["Se", "2i", 0.3947, 0.9556, 0.3249], ["Se", "2i", 0.4565, 0.2689, 0.129], ["I", "2i", 0.1693, 0.5634, 0.744], ["Cl", "2i", 0.0104, 0.8653, 0.2097]], "relaxed_in": "r²SCAN+rVV10", "starting_structure": "a calculated one, made by putting other elements into a structure from the Materials Project or the Crystallography Open Database and relaxing it with the learned potential PET-OMat"}, "ground_state": {"method": "r²SCAN+rVV10", "program": "our DFT code", "energy_above_hull_meV_per_atom": 5, "magnetic_order": "none"}, "run_times": {"this_property": ["Our DFT code, r²SCAN+rVV10 single point with Bader charges (10 atoms, 180 k-points): 15 s on 16 vCPUs (AMD EPYC)."]}}